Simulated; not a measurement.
{"title": "A matched pair for the selective deposition of Mo: MoCl₅, with BuSH as the inhibitor, on TiN(100) and on SiO₂", "precursor": "MoCl₅ [molybdenum pentachloride]", "inhibitor": "BuSH [butanethiol]", "co-reactant": "H₂ [hydrogen]", "series": ["Selective deposition: MoCl₅ [molybdenum pentachloride], after BuSH [butanethiol], on two surfaces. The first is each member in turn, and the second is amorphous SiO₂ with 4.1 OH per nm²", "Selective deposition: each precursor, after BuSH [butanethiol], on two surfaces. The first is bare TiN(100), and the second is amorphous SiO₂ with 4.1 OH per nm²", "Selective deposition: MoCl₅ [molybdenum pentachloride], after each inhibitor, on two surfaces. The first is bare TiN(100), and the second is amorphous SiO₂ with 4.1 OH per nm²"], "method": "Plane-wave PAW DFT, on periodic slabs. Learned potentials quenched any glass and proposed the poses and paths, and r²SCAN+rVV10 refined the lowest, so it gives the structures, bond lengths and charges. The other functionals' energies are single points on those structures, with hybrids only where the slab has a gap. A lower pose or path may exist, and only a few sorts of first reaction were searched. On a layer those were up to three sorts at what is left of the surface, and one attack on the inhibitor.", "known_errors": "Such calculations failed our test of whether they predict a measured selectivity. A kinetic rule, which we fixed beforehand, turned their energies into a call of growth on one surface, on the other, or with no selectivity. It was right for 22 of 50 published cases (44%), where always saying “no selectivity” is right for 25. Of the 25 selective cases it got 6 and had 3 backwards, and it called 9 of the other 25 selective. Where all the functionals agreed it was right for 19 of 38. On 24 further cases it got 11, as does that same guess. This tests the slabs, the energies and that rule together, and says nothing of any one energy's accuracy. The simpler comparisons of rates that are given here weren't tested themselves, and neither they nor the methods' agreement should be read as a forecast of whether or where a film grows. Each surface is one small, ideal patch, which is taken to stay as it is. A rate is that of the most reactive site that was found, however scarce, so a face with few such sites can seem as reactive as one with many. Steps, grain boundaries, dirt, later reactions, the precursor's decomposition in the gas and the growth of nuclei are left out, so a ratio of first steps' rates isn't a film's selectivity. This method's transition states missed our check against measurements: r²SCAN+rVV10 put 18 of 19, mostly of small molecules on silicon and metals, lower against the gas than experiments do, and was off by 0.38 eV on average (76% of their mean size, or 3.7 decades in a rate at 250 °C), and rev-vdW-DF2 by 0.30 eV (59%). A second check judged r²SCAN+rVV10's mean errors by pass marks that we fixed beforehand. Its measurements are mostly of small molecules, and its desorptions mostly of weakly bound ones, near 200 K. The 55 free-energy barriers to desorption from metals were 22% off, mostly too high, which passes, but is no better than guessing one value for all (rev-vdW-DF2 was 30% off, mostly too low, and misses). Without Au and Ag r²SCAN+rVV10's error is 32%, which would miss. The 31 on bare oxides and graphite were 18% off, which passes (rev-vdW-DF2 was 29% off, and misses). The 20 prefactors of desorption were 1.5 decades off, mostly too high, which only just passes, but is no better than guessing one value for all. The 16 free-energy barriers to a first reaction on metals were 26% off, mostly too low, which misses (rev-vdW-DF2 was 26% off, mostly too low, and misses). The 14 free-energy barriers to a layer's decomposition on metals were 51% off, mostly too high, which misses, and is no better than guessing one value for all (rev-vdW-DF2 was 50% off, and misses). The worst was four times too high, in a perfect layer that left its fragments no free site, and 3 more layers gave no value. The 10 chances that a precursor reacts at a collision were 4.2 decades off, too high in 8, which misses, and is no better than guessing one value for all (rev-vdW-DF2 was 4.0 decades off, too high in 8, and misses). About half of those references are our estimates from the dose that saturates a face, whereas the calculation is for its best site. The 12 chances that H₂ or CH₄ reacts at a collision with a metal were 1.6 decades off, too high in 12, which passes (rev-vdW-DF2 was 1.0 decades off, too high in 10, and passes). The 43 full layers' densities were 27% off, which misses. On metals the outcome was right for 42 of 43 molecules that react on heating, and 18 of 27 that leave whole, which misses. Another 5 of its slowest cases hadn't ended. No rate was checked for a precursor of Mo, Ru or Hf, on a native oxide, or for any precursor on a layer. The SiO₂ slab isn't in its lowest form. The values here count from the slab as it was prepared, unless they say otherwise.", "definitions": "Energies are electronic ones, in eV, with no zero-point term. A binding energy, a top and a reaction energy count from the surface and the molecule apart, and are negative where they lie lower. A reaction's top is its highest saddle, or what stands in for one, and its products may lie higher still. Its barrier is that top above the whole molecule's bound state, as it's given. No barrier was searched between that state and the gas or a path's start, so the desorption barrier is taken as the binding's size. A reaction's values are those of the site where its path was followed, and its product may lie lower at another. A table of the fastest reaction's rates takes each method's own fastest at each temperature. But on a layer each reaction's way in from the gas was followed too, and gives the top where it's the harder step. A layer's loss counts from the intact layer, with any co-reactant apart. It's that of one of the better-held molecules, so a weaker one may go sooner, and the last ones later. A method that has no value for it is given r²SCAN+rVV10's in the fates. Those and the uptakes are a freshly dosed layer's, before any co-reactant. A star marks what is bound to the surface, and ·H a molecule or ligand that has taken up a hydrogen.", "rates": {"about": "Rates are by transition-state theory, from each named method's energies on r²SCAN+rVV10's structures, with a value for each temperature. The spread is the range of the methods' logarithms. rev-vdW-DF2 and optB88-vdW are close kin, so their agreement shows little. Gases are ideal, with their translation, rigid rotation, symmetry number and spin. Calculated vibrations are r²SCAN+rVV10's harmonic ones, of the whole molecule and of the surface's light atoms that it engages. A small imaginary one counts as real, and any under 50 cm⁻¹ is raised to that. Vibrations from the clean face are r²SCAN+rVV10's harmonic ones for the same sort of state without the inhibitor, so they leave out any entropy that crowding takes. Estimated vibrations come from a rule of ours, which turns a gas's rigid motions into soft vibrations and is fitted to calculated ones, so their prefactors are only typical ones. On 919 calculated states, most of them outside that fit, it misses the free energy's thermal part by 12% on average (about 13-fold in a rate at 280 °C), and by far more with bulky ligands, so it's shifted to match a like calculated state where there is one. Every site is taken to cover 0.2 nm², to match the calculated one, to ignore its neighbours and to trap each molecule that strikes it while it's empty. Desorption follows from that by detailed balance. “At once” marks a constant over kT/h, about 10¹³ s⁻¹, where this theory fails and no spread is given. A reaction's rate is how fast an unreacted site is converted for good, if that were its only reaction. A product can fall back until its by-product leaves, or until a further step uses it up, which is assumed to take a second. Only the time that a site spends unreacted is counted, so a rate can exceed that step's. A layer's group that leaves as a molecule counts as lost only once it's in the gas. An H atom that splits off an arriving molecule on a metal is assumed not to return. The rate includes the wait for a molecule, so it can't exceed the collisions, and methods that all reach that limit may still differ on the barrier. Tunnelling, other conformers and a weakly bound molecule's free gliding are left out, so the spread isn't the whole error. These are single steps on an ideal face, and not rates of growth.", "celsius": [250, 400, 550], "pressures_Pa": {"precursor": 10, "inhibitor": 100, "co-reactant": 100}}, "surfaces": {"TiN(100)": {"is": "bare TiN(100)", "work_function_eV": {"r²SCAN+rVV10": 2.79}}, "SiO₂": {"is": "amorphous SiO₂ with 4.1 OH per nm²", "note": "This is one patch of 1.5 nm² of one glass, whose sites differ from each other and from other patches'. It has strained small rings, and hollows about 5 Å deep.", "slab's_band_edges_from_the_vacuum_eV": {"r²SCAN+rVV10": {"highest_filled": -8.15, "lowest_empty": -1.93}, "HSE06-D3(BJ)": {"highest_filled": -9.09, "lowest_empty": -1.75}}}}, "precursor_on_the_clean_surfaces": {"TiN(100)": {"cell": "1.16 nm², 104 atoms before the gas, 3×3 k-points and 510 eV", "whole_molecule": {"held_by": "4 bonds between its Cl and the face's Ti and 1 bond between its Mo and the face's N", "shortest_distances_Å": {"its Cl to the face's Ti": 2.42, "its Mo to the face's N": 2.23}, "its_most_stretched_bond": "Mo–Cl, by 10%", "bader_charge_of_the_bound_molecule_e": -1.43, "binding_energy_eV": {"r²SCAN+rVV10": -6.57, "rev-vdW-DF2": -5.69, "optB88-vdW": -5.89, "spread": "0.88 eV (13%)"}, "vibrations": "calculated", "desorption": {"log10_prefactor_per_second_at_400_C": 18.9, "log10_rate_constant_per_second": {"r²SCAN+rVV10": [-43.1, -29.3, -20.5], "rev-vdW-DF2": [-34.6, -22.7, -15.1], "optB88-vdW": [-36.6, -24.2, -16.4], "spread": [8.5, 6.6]}}}, "fastest_reaction_by_r²SCAN+rVV10_at_400_C": {"equation": "MoCl₅ → MoCl₄* + Cl*", "doubts": ["Some of these results are doubtful; see the notes after them."], "sort": "scission of its Mo–Cl bond", "lengths_at_its_top_Å": {"Mo–Cl, parting": 3.46}, "bader_charge_of_the_gas's_atoms_at_its_end_e": -1.78, "reaction_energy_eV": {"r²SCAN+rVV10": -6.79, "rev-vdW-DF2": -5.97, "optB88-vdW": -6.19, "spread": "0.82 eV (12%)"}, "vibrations": "calculated", "log10_prefactor_per_second_at_400_C": 12.8, "notes_on_the_results": {"doubts": ["By r²SCAN+rVV10 at 400 °C its product mostly falls back, so its rate rests on the assumed further step, and would be higher if that is quicker."]}}}, "SiO₂": {"cell": "1.45 nm², 101 atoms before the gas, 1×1 k-points and 540 eV", "whole_molecule": {"held_by": "1 bond between its Mo and the face's O and 1 hydrogen bond between its Cl and the face's H", "shortest_distances_Å": {"its Mo to the face's O": 2.28, "its Cl to the face's H": 2.11}, "bader_charge_of_the_bound_molecule_e": -0.04, "binding_energy_eV": {"r²SCAN+rVV10": -1.08, "rev-vdW-DF2": -0.9, "optB88-vdW": -1.18, "HSE06-D3(BJ)": -1.15, "spread": "0.28 eV (26%)"}, "vibrations": "calculated", "desorption": {"log10_prefactor_per_second_at_400_C": 17.6, "log10_rate_constant_per_second": {"r²SCAN+rVV10": [8.3, 10.4, 11.7], "rev-vdW-DF2": [10.0, 11.7, 12.8], "optB88-vdW": [7.4, 9.7, 11.1], "HSE06-D3(BJ)": [7.6, 9.9, 11.3], "spread": [2.6, 2.0, 1.7]}}}, "fastest_reaction_by_r²SCAN+rVV10_at_400_C": {"equation": "O–H* + MoCl₅ → O–MoCl₄* + HCl", "doubts": ["Some of these results are doubtful; see the notes after them."], "sort": "exchange of its Cl with the face's O–H", "lengths_at_its_top_Å": {"O–H, parting": 1.83, "H–Cl, forming": 1.31, "Mo–O, forming": 1.96}, "reaction_energy_with_the_by_product_in_the_gas_eV": {"r²SCAN+rVV10": -0.2, "rev-vdW-DF2": -0.15, "optB88-vdW": -0.4, "HSE06-D3(BJ)": -0.35, "spread": "0.25 eV (125%)"}, "the_same_with_the_product_settled_to_a_lower_form_which_the_rates_do_not_use_eV": {"r²SCAN+rVV10": -0.67, "rev-vdW-DF2": -0.5, "optB88-vdW": -0.65, "HSE06-D3(BJ)": -0.72, "spread": "0.22 eV (33%)"}, "desorption_barrier_of_the_by_product_eV": {"r²SCAN+rVV10": 0.34, "rev-vdW-DF2": 0.31, "optB88-vdW": 0.4, "HSE06-D3(BJ)": 0.37, "spread": "0.09 eV (26%)"}, "vibrations": "calculated", "log10_prefactor_per_second_at_400_C": 13.3, "notes_on_the_results": {"doubts": ["Another proposed path, which might be lower, came to nothing in DFT."]}}, "other_reactions": [{"equation": "MoCl₅ → MoCl₄* + Cl*", "no_result": "DFT followed it, but its top, its product or its rate was unsound, so its values are left out. As calculated it wasn't clearly faster than those that are given, though it might be."}]}}, "inhibitor_on_the_clean_surfaces": {"TiN(100)": {"cell": "1.16 nm², 104 atoms before the gas, 3×3 k-points and 510 eV", "whole_molecule": {"held_by": "1 bond between its S and the face's Ti", "shortest_distances_Å": {"its S to the face's Ti": 2.68}, "bader_charge_of_the_bound_molecule_e": -0.04, "binding_energy_eV": {"r²SCAN+rVV10": -1.06, "rev-vdW-DF2": -0.93, "optB88-vdW": -1.07, "spread": "0.14 eV (13%)"}, "vibrations": "calculated", "desorption": {"log10_prefactor_per_second_at_400_C": 17.3, "log10_rate_constant_per_second": {"r²SCAN+rVV10": [8.3, 10.3, 11.6], "rev-vdW-DF2": [9.6, 11.3, 12.4], "optB88-vdW": [8.2, 10.3, 11.5], "spread": [1.4, 1.0, 0.9]}}}, "fastest_reaction_by_r²SCAN+rVV10_at_400_C": {"equation": "BuSH → SBu* + H*, by S–H scission, with the H going to the face's N", "doubts": ["Some of these results are doubtful; see the notes after them."], "sort": "scission of its S–H bond at the face's N", "lengths_at_its_top_Å": {"S–H, parting": 1.55, "H–N, forming": 1.45}, "bader_charge_of_the_gas's_atoms_at_its_end_e": -0.27, "vibrations": "calculated and estimated", "log10_prefactor_per_second_at_400_C": 13.5, "notes_on_the_results": {"doubts": ["By r²SCAN+rVV10 at 400 °C its H could return within a second, so its rate holds only if that H is carried off."]}}, "other_reactions": [{"equation": "BuSH → SBu* + H*, by S–H scission, on the face's metal atoms"}, {"equation": "BuSH → SH* + C₄H₉*", "notes_on_the_results": {"doubts": ["At 400 °C its product mostly falls back."]}}]}, "SiO₂": {"cell": "1.45 nm², 101 atoms before the gas, 1×1 k-points and 540 eV", "whole_molecule": {"held_by": "2 hydrogen bonds between its S and the face's H", "shortest_distances_Å": {"its S to the face's H": 2.17}, "bader_charge_of_the_bound_molecule_e": 0.09, "binding_energy_eV": {"r²SCAN+rVV10": -0.94, "rev-vdW-DF2": -0.9, "optB88-vdW": -1.14, "HSE06-D3(BJ)": -1.03, "ωB97M-V": -0.94, "spread": "0.24 eV (26%)"}, "vibrations": "calculated", "desorption": {"log10_prefactor_per_second_at_400_C": 17.2, "log10_rate_constant_per_second": {"r²SCAN+rVV10": [9.5, 11.2, 12.3], "rev-vdW-DF2": [9.9, 11.6, 12.6], "optB88-vdW": [7.5, 9.7, 11.1], "HSE06-D3(BJ)": [8.6, 10.6, 11.8], "ωB97M-V": [9.5, 11.3, 12.3], "spread": [2.4, 1.9, 1.5]}}}, "fastest_reaction_by_r²SCAN+rVV10_at_400_C": {"equation": "OH* + BuSH → SBu* + H₂O", "sort": "condensation of its S–H with the face's O–H group", "lengths_at_its_top_Å": {"S–H, parting": 1.68, "Si–O, parting": 1.74, "H–O, forming": 1.16, "Si–S, forming": 2.47}, "desorption_barrier_of_the_by_product_eV": {"r²SCAN+rVV10": 0.2, "rev-vdW-DF2": 0.06, "optB88-vdW": 0.13, "HSE06-D3(BJ)": 0.06, "ωB97M-V": 0.17, "spread": "0.14 eV (70%)"}, "vibrations": "calculated", "log10_prefactor_per_second_at_400_C": 11.9}, "other_reactions": [{"equation": "BuSH → SBu* + H*, by S–H scission, opening one of the face's Si–O bonds", "notes_on_the_results": {"doubts": ["At 400 °C its product mostly falls back.", "A path with a saddle 0.12 eV lower was passed over, for its poorer product or its other stages."]}}]}}, "inhibitor_layers": {"TiN(100)": {"form": "a layer of C₄H₉S from BuSH, held by S–Ti bonds (BuSH → C₄H₉S* + ½ H₂)", "doubts": ["Some of these results are doubtful; see the notes after them."], "molecules_in_the_cell": 10, "molecules_per_nm2": 5.6, "height_Å": 7.6, "bonds_to_the_face": {"S–Ti": {"for_each_molecule": 1.8, "mean_Å": 2.59}}, "share_of_the_face_hidden_from_above": 1.0, "widest_opening_from_above_Å": 0.1, "widest_opening_with_one_missing_Å": 0.3, "energy_of_adding_the_first_eV": {"r²SCAN+rVV10": -1.57, "rev-vdW-DF2": -1.33, "optB88-vdW": -1.49, "spread": "0.24 eV (15%)"}, "loss_by_heat": {"equation": "C₄H₉S* → C₄H₉* + S*", "doubts": ["Like thiolates on this face pass their alkyl to a neighbour's S, over far lower tops. No such path was calculated here, so the layer may go sooner than this.", "Some of these results are doubtful; see the notes after them."], "reaction_energy_eV": {"r²SCAN+rVV10": 2.25, "rev-vdW-DF2": 2.47, "optB88-vdW": 2.38, "spread": "0.22 eV (10%)"}, "vibrations": "calculated and estimated", "notes_on_the_results": {"doubts": ["By r²SCAN+rVV10 at 400 °C its product mostly falls back, so its rate of crossing is an upper limit on its decomposing by this path.", "A stretch of its way has no located saddle, and a higher one may lie there.", "In C₄H₉S* → C₄H₉* + S* nothing was followed to the gas. Its products lie where the path ended, which may be far above their lowest places. So the molecule may decompose nearly as fast as it crosses that top.", "The layer is crowded, in that its weakest molecule gains up to 0.6 eV less than a lone one in r²SCAN+rVV10. Any one molecule's loss can relieve that, so a fast loss may only thin the layer."]}}, "loss_by_H₂": {"equation": "C₄H₉S* + H₂ → BuSH + H* (one of its paths)", "doubts": ["Some of these results are doubtful; see the notes after them."], "vibrations": "calculated", "notes_on_the_results": {"doubts": ["A stretch of its way has no located saddle, and a higher one may lie there.", "This is of H₂'s binding. No bound state of the whole molecule was found.", "The layer is crowded, in that its weakest molecule gains up to 0.6 eV less than a lone one in r²SCAN+rVV10. Any one molecule's loss can relieve that, so a fast loss may only thin the layer."]}}, "notes_on_the_results": {"doubts": ["The program warned of the cell with 8 molecules (density in vacuum).", "The program warned of the cell with 10 molecules (density in vacuum).", "The program warned of the cell with 11 molecules (density in vacuum)."]}}, "SiO₂": {"form": "a layer of C₄H₉S from BuSH, held by S–Si bonds, in place of some of the face's OH (BuSH + OH* → C₄H₉S* + H₂O)", "molecules_in_the_cell": 5, "molecules_per_nm2": 3.4, "height_Å": 3.5, "bonds_to_the_face": {"S–Si": {"for_each_molecule": 1.0, "mean_Å": 2.11}}, "share_of_the_face_hidden_from_above": 0.94, "widest_opening_from_above_Å": 1.6, "widest_opening_with_one_missing_Å": 2.4, "face's_protons_left_in_the_cell": {"O–H": 1}, "energy_of_adding_the_first_eV": {"r²SCAN+rVV10": 0.24, "rev-vdW-DF2": 0.19, "optB88-vdW": 0.06, "HSE06-D3(BJ)": 0.06, "ωB97M-V": 0.2, "spread": "0.18 eV (75%)"}, "notes_on_the_results": {"doubts": ["By r²SCAN+rVV10 this form wouldn't be taken up in 100 s at 100 Pa and then stay for a second, between 100 and 300 °C, so the layer may not form.", "At 200 °C, with the inhibitor at 100 Pa and what it gives off at 0.1 Pa, this layer's free energy is about 1.7 eV a cell above that of the clean face, by r²SCAN+rVV10 and a lone molecule's thermal terms. So it would fill only with more of the inhibitor, or less of that gas."]}}}, "precursor_on_a_full_layer": {"TiN(100)": {"cell": "1.78 nm², with 300 atoms in the slab and its layer, 2×2 k-points and a cutoff of 510 eV", "doubts": ["Some of these results are doubtful; see the notes after them."], "whole_molecule": {"held_by": "the charge that it has traded with the surface, with no bond or hydrogen bond, going by distances", "shortest_distances_Å": {"its Cl to an inhibitor's H": 2.67}, "height_of_its_Mo_above_the_undisturbed_layer's_highest_heavy_atom_Å": 2.8, "bader_charge_of_the_bound_molecule_e": -0.54, "binding_energy_eV": {"r²SCAN+rVV10": -1.02, "rev-vdW-DF2": -0.77, "optB88-vdW": -1.0, "spread": "0.25 eV (25%)"}, "vibrations": "estimated", "desorption": {"log10_prefactor_per_second_at_400_C": 16.8, "log10_rate_constant_per_second": {"r²SCAN+rVV10": [8.4, 10.3, 11.5], "rev-vdW-DF2": [10.8, 12.2, 13.0], "optB88-vdW": [8.6, 10.4, 11.6], "spread": [2.4, 1.9, 1.5]}}}, "notes_on_the_results": {"doubts": ["The bound precursor is partly or wholly an ion, with no bond to the face or the layer. Such ions repel, so this binding holds only for about one to a cell, and doesn't show that they would fill the sites. No hybrid checked that transfer of charge, which semilocal functionals tend to overstate.", "The search met a form of the layer that lies 0.61 eV below the one that it was given, and its energies count from that."]}}, "SiO₂": "It wasn't calculated, since this layer isn't shown to stay at any of these temperatures, by any of the methods."}, "precursor_on_a_layer_with_one_molecule_missing": {"TiN(100)": {"cell": "1.78 nm², with 286 atoms in the slab and its layer, 2×2 k-points and a cutoff of 510 eV", "doubts": ["Some of these results are doubtful; see the notes after them."], "whole_molecule": {"held_by": "the charge that it has traded with the surface, with no bond or hydrogen bond, going by distances", "shortest_distances_Å": {"its Cl to an inhibitor's H": 2.68}, "height_of_its_Mo_above_the_undisturbed_layer's_highest_heavy_atom_Å": 2.0, "bader_charge_of_the_bound_molecule_e": -0.57, "binding_energy_eV": {"r²SCAN+rVV10": -1.16, "rev-vdW-DF2": -0.91, "optB88-vdW": -1.15, "spread": "0.25 eV (22%)"}, "vibrations": "estimated", "desorption": {"log10_prefactor_per_second_at_400_C": 16.8, "log10_rate_constant_per_second": {"r²SCAN+rVV10": [7.0, 9.2, 10.6], "rev-vdW-DF2": [9.5, 11.1, 12.2], "optB88-vdW": [7.2, 9.3, 10.7], "spread": [2.5, 1.9, 1.6]}}}, "notes_on_the_results": {"doubts": ["The bound precursor is partly or wholly an ion, with no bond to the face or the layer. Such ions repel, so this binding holds only for about one to a cell, and doesn't show that they would fill the sites. No hybrid checked that transfer of charge, which semilocal functionals tend to overstate.", "The search met a form of the layer that lies 0.19 eV below the one that it was given, and its energies count from that."]}}, "SiO₂": "It wasn't calculated, since this layer isn't shown to stay at any of these temperatures, by any of the methods."}, "comparison": {"about": "These are calculated steps on ideal slabs, and no forecast of whether or where a film grows, even where the methods agree. A rule that we built on such steps called 22 of 50 published cases of selective deposition rightly (44%), where always saying “no selectivity” gets 25. What follows comes from the same states as the rates above. The precursor's uptake is how often an empty site gains it for at least a second. Where the bound molecule stays that long, every collision is assumed to count, less any that a calculated saddle before that state turns back. Otherwise it's the collisions times the chance of its likeliest reaction that leaves its central atom there. It has a range where a product can fall back or carry that atom off, or where the whole molecule, if it ignored its neighbours, would fill most sites but leaves within a second, as the further step that uses that state up takes a second or no time. Where r²SCAN+rVV10 has a by-product leave within that second, its calculated exit is the further step, and gives no range. By our own criterion the inhibitor stays where a lone molecule takes the layer's form within 100 s at 100 Pa, and then can't return to the gas within a second. A form that loses an H to a metal, or an acidic one to a bare metallic nitride's N or a metal's adsorbed O (whose hop to the metal is assumed), stays instead unless it's over 0.2 eV uphill in free energy, with that H adsorbed or gone as H₂ at 0.1 Pa, and always where we lack the H's energy. The layer is then taken to be complete, unless heat removes one of its molecules, or takes one over the top of a scission on a metal (other than a β hydrogen's), within a second, which may only thin it, and the precursor then has no rate. Nor has it where a form that wouldn't last crosses such a top, or loses one of two fragments other than H, sooner than it returns to the gas. Otherwise, where no form stays the surface is taken to be clean, though a few molecules may still break there, and where only another form does, whose layer wasn't calculated, the precursor has no rate. A layer is full by our own cut-off on what a further molecule gains, and a missing molecule's site is as it was before the inhibitor came. Further bonds, cross-links and reactions of a molecule's leftover ligands are left out, and only a few sorts of loss were searched. A form that has given off a by-product is assumed not to return, though on a hydroxylated oxide it might, by taking a neighbouring OH's proton.", "the_inhibitor's_fate": {"TiN(100)": {"note": "These leave out a possible way of decomposing, which wasn't searched.", "r²SCAN+rVV10": ["stays", "stays", "stays unless it decomposes"], "rev-vdW-DF2": ["stays", "stays", "stays unless it decomposes"], "optB88-vdW": ["stays", "stays", "stays unless it decomposes"]}, "SiO₂": {"r²SCAN+rVV10": ["reacts too slowly to stay", "reacts too slowly to stay", "reacts too slowly to stay"], "rev-vdW-DF2": ["reacts too slowly to stay", "reacts too slowly to stay", "reacts too slowly to stay"], "optB88-vdW": ["reacts too slowly to stay", "reacts too slowly to stay", "reacts too slowly to stay"], "HSE06-D3(BJ)": ["reacts too slowly to stay", "reacts too slowly to stay", "reacts too slowly to stay"], "ωB97M-V": ["reacts too slowly to stay", "reacts too slowly to stay", "reacts too slowly to stay"]}}, "log10_of_the_precursor's_uptake_on_TiN(100)_over_that_on_SiO₂": {"without the inhibitor": {"r²SCAN+rVV10": [1.0, 1.8, 2.2], "rev-vdW-DF2": [2.0, 2.5, 2.8], "optB88-vdW": [0.0, 0.4, 1.0], "spread": [2.0, 2.1, 1.8]}}, "at_400_C": {"the inhibitor": "By r²SCAN+rVV10, on TiN(100) the inhibitor stays, and on SiO₂ it reacts too slowly to stay. On TiN(100) the layer's form lasts only if the H that it loses is carried off. On TiN(100) the layer may decompose far sooner than calculated, by a scission that wasn't searched.", "without the inhibitor": "By r²SCAN+rVV10, on TiN(100) the precursor binds by 6.6 eV and stays, and is assumed to be taken up at every collision, which is an upper limit, as any barrier on its way in is left out. On SiO₂ the precursor is taken up by reacting (O–H* + MoCl₅ → O–MoCl₄* + HCl), at about 10^2 s⁻¹. On SiO₂ that reaction may have an easier way than the one that is given, so the rate may be too low. Its calculated uptake is at least tenfold faster on TiN(100) by r²SCAN+rVV10 and rev-vdW-DF2, but within tenfold on the two by optB88-vdW. It's over 1 s⁻¹ on both by all 3 methods."}}, "run_times": {"about": "Measured hours of all the calculations that this pair draws on, most of which other records share. A card is a GPU.", "programs": ["dft", "dft", "PET-MAD-S 1.6.0", "simple-dftd3 1.7"], "r²SCAN+rVV10": {"core_hours": 2225.28}, "rev-vdW-DF2": {"core_hours": 210.83}, "optB88-vdW": {"core_hours": 228.4}, "HSE06-D3(BJ)": {"core_hours": 1.54, "card_hours": 0.15}, "ωB97M-V": {"core_hours": 0.53, "card_hours": 0.15}, "searches, and other runs": {"core_hours": 939.62, "card_hours": 0.22}}}